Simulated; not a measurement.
{"formula": "Ba2UOsO8", "space_group": "P-1", "property": "Bader charges", "method": {"name": "r²SCAN, with Bader's analysis of the density", "program": "our DFT code", "known_error": "In our tests on over 100 crystals, our DFT code's and VASP's mean charges of an element differed by 0.01 e in the median, and by about 0.3 e at most, in perchlorates, where our DFT code's match a calculation with all the electrons."}, "notes": ["Sites are numbered by element in the order of the structure's list, and are given only where an element's atoms differ by 0.05 e or more.", "A Bader charge is not an oxidation state: in a salt it's usually smaller, and in an alloy it also counts how the atoms share the space.", "Our own script averages the atoms' charges, and gives any maximum of the density on a bond between two like atoms of a non-metal or metalloid to those atoms.", "The values leave out spin–orbit coupling.", "The remaining notes are on the crystal's structure and ground state.", "Where empty 5f levels set the gap, that in r²SCAN can be far narrower than a hybrid functional's, and we haven't tested it against measurement."], "structure": {"cell": {"a": 6.041, "b": 6.304, "c": 6.485, "alpha": 76.56, "beta": 66.71, "gamma": 77.4}, "sites": [["Ba", "2i", 0.3852, 0.3181, 0.3261], ["U", "1a", 0, 0, 0], ["Os", "1c", 0, 0.5, 0], ["O", "2i", 0.1899, 0.2092, 0.0775], ["O", "2i", 0.2088, 0.6658, 0.0682], ["O", "2i", 0.2041, 0.5197, 0.7114], ["O", "2i", 0.2379, 0.0178, 0.6977]], "relaxed_in": "r²SCAN", "starting_structure": "a calculated one from the Alexandria database"}, "values": {"mean_charges_e": {"Ba": 1.66, "U": 2.95, "Os": 2.47, "O": -1.09}, "charges_of_unlike_sites_e": {"O1": -1.11, "O2": -1.17, "O3": -0.98, "O4": -1.11}, "mean_basin_volumes_Å3": {"Ba": 25.8, "U": 15.0, "Os": 10.2, "O": 16.2}}, "ground_state": {"method": "r²SCAN", "program": "our DFT code", "energy_above_hull_meV_per_atom": 67, "magnetic_order": "none"}, "notes_on_the_results": {"notes": ["The basins leave out 5% of the cell, where the density is under 0.001 electrons per bohr³."]}, "run_times": {"this_property": ["Our DFT code, r²SCAN single point with Bader charges (12 atoms, 180 k-points): 19 s on 16 vCPUs (Intel Xeon)."]}}